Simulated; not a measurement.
{"formula": "FeZr2S4", "space_group": "Cm", "property": "spontaneous polarisation and its reversal", "method": {"name": "r²SCAN, with a search for a non-polar structure from which the Berry phase could be followed, at 0 K", "program": "The DFT code, with our own scripts for that search", "known_error": "The error of these figures isn't known, since our tests against measurement counted no such run."}, "notes": ["The search went on to far references, which take a large shear, or a shift of over 1.2 Å for some atom or 0.56 Å as a root mean square.", "Of three far references that were found, DFT was given only the one that a learned potential, PET-OMat, chose after relaxing each itself. No value here is the potential's.", "References were sought only in the cell of the crystal's magnetic order. An antipolar order that needs a larger cell wasn't tried, and could lie far lower, even below the crystal.", "The remaining notes are on the crystal's structure and ground state.", "r²SCAN's large moments can open a gap in a chalcogenide or pnictide of Fe, Co or Ni that is really a metal, as FeSe is, though a real gap may also be over twice as wide.", "r²SCAN can choose the wrong magnetic order, or give one to a crystal that really has none.", "r²SCAN puts the magnetic metals Cr, Fe and Co too low in energy beside many of their compounds, so this crystal's energy above the hull may be too high."], "caution": "The crystal's structure or ground state is in some doubt; see the notes after the results.", "structure": {"cell": {"a": 13.494, "b": 3.693, "c": 6.325, "beta": 117.74}, "sites": [["Fe", "2a", 0, 0, 0], ["Zr", "2a", 0.1819, 0, 0.859], ["Zr", "2a", 0.6765, 0, 0.3302], ["S", "2a", 0.0573, 0, 0.3978], ["S", "2a", 0.3055, 0, 0.3041], ["S", "2a", 0.5501, 0, 0.8729], ["S", "2a", 0.8042, 0, 0.804]], "relaxed_in": "r²SCAN", "starting_structure": "a calculated one from the Materials Project"}, "values": {"spontaneous_polarisation_μC_per_cm2": null, "switching_barrier_upper_bound_meV_per_atom": null, "polar_well_depth_upper_bound_meV_per_atom": null, "ideal_switching_field_upper_bound_MV_per_cm": null}, "ground_state": {"method": "r²SCAN", "program": "dft", "energy_above_hull_meV_per_atom": 25, "magnetic_order": "antiferromagnetic"}, "notes_on_the_results": {"notes": ["No polarisation or barrier is given. The reference is a non-polar structure halfway to the reversed crystal, but it came out with no gap, or one under 0.15 eV, which in a magnet may be a failing of the calculation. Each atom is taken straight to a nearby place of its kind in the reversed copy, so routes on which a group turns far, and most on which layers slide, aren't tried.", "Relaxed with its symmetry held, the reference has space group C2/m, and came out 103 meV per atom above the crystal.", "With its own axes and origin, it has a = 11.984 Å, b = 3.647 Å, c = 6.254 Å and beta = 100.77°, with Fe at 2a (0, 0, 0), Zr at 4i (0.2461, 0, 0.7458), S at 4i (0.1226, 0, 0.3638) and S at 4i (0.3814, 0, 0.1239).", "Another reference, in space group P2/m, lies 109 meV per atom above the crystal. It gives no polarisation, since it came out with no gap, or one under 0.15 eV, which in a magnet may be a failing of the calculation.", "The lowest reference did relax, but we give no depth for the polar well where a calculation on its route failed or is in doubt.", "A far one, in space group C2/m, lies 41.4 meV per atom above the crystal. It gives no polarisation, since it came out with no gap, or one under 0.15 eV, which in a magnet may be a failing of the calculation.", "The remaining notes are on the crystal's structure and ground state.", "Learned potentials relaxed some other structures of this formula and put them higher, and DFT didn't calculate them, so one may still be lower.", "A non-collinear magnetic order, of which none was calculated, is likely to be lower."]}, "run_times": {"this_property": ["r²SCAN relaxation, 6 runs (14 atoms, spin-polarised): from 23 s (72 k-points, 7 steps) to 66 s (180 k-points, 6 steps) on 16 vCPUs (AMD EPYC), summing to 4.1 min.", "r²SCAN single point, 3 runs (14 atoms, spin-polarised): from 18 s (360 k-points) to 40 s (336 k-points) on 16 vCPUs (AMD EPYC), summing to 93 s.", "The learned potential PET-OMat, screening of polarisation-switching paths (14 atoms, 3 paths): 20 s on 4 vCPUs (AMD EPYC).", "Together these used 92 vCPU-minutes."]}}